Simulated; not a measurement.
{"formula": "Ca2Sn", "space_group": "Pnma", "property": "elastic stiffness", "method": {"name": "r²SCAN, from the stresses under strains of about 1% with the atoms relaxed, at 0 K", "program": "dft", "known_error": "In our tests of r²SCAN on semiconductors and insulators without moments, the bulk modulus was typically 6% from the measured one (167 crystals), and the shear modulus 4%, mostly too high (57)."}, "notes": ["The constants are the independent ones, in Voigt's notation, with x along a and y in the plane of a and b.", "The first three moduli are a polycrystal's, as Hill's means of Reuss's and Voigt's bounds, and they give the sound speeds and the Debye temperature. The hydrostatic bulk modulus is a single crystal's, in the limit of zero pressure. The minimum conductivity is Cahill's estimate of what vibrations alone would carry in the same solid fully disordered, at high temperature, and isn't the crystal's.", "An elastically stable crystal can still have unstable vibrations.", "The values leave out spin–orbit coupling.", "The remaining notes are on the crystal's structure and ground state.", "The ground state's two gaps alone don't show whether spin–orbit coupling has inverted the bands."], "caution": "The crystal's structure or ground state is in some doubt; see the notes after the results.", "structure": {"cell": {"a": 7.926, "b": 5.067, "c": 9.532}, "sites": [["Ca", "4c", 0.0216, 0.25, 0.1839], ["Ca", "4c", 0.1574, 0.25, 0.5715], ["Sn", "4c", 0.2508, 0.25, 0.8921]], "relaxed_in": "r²SCAN", "starting_structure": "a calculated one from the Materials Project"}, "values": {"bulk_modulus_GPa": 32.6, "shear_modulus_GPa": 19.4, "young_modulus_GPa": 48.6, "poisson_ratio": 0.25, "elastically_stable": true, "elastic_constants_GPa": {"C11": 37.3, "C12": 24.6, "C13": 16.5, "C22": 66.6, "C23": 30.2, "C33": 65.7, "C44": 20.4, "C55": 19.3, "C66": 29.1}, "density_g_per_cm3": 3.45, "hydrostatic_bulk_modulus_GPa": 30.5, "bulk_modulus_bounds_GPa": [30.5, 34.7], "shear_modulus_bounds_GPa": [18.5, 20.3], "universal_anisotropy_index": 0.63, "bulk_over_shear_modulus": 1.68, "young_moduli_along_x_y_z_GPa": [27.7, 44.0, 51.0], "linear_compressibilities_along_x_y_z_per_TPa": [20.8, 3.55, 8.38], "longitudinal_sound_speed_km_per_s": 4.12, "transverse_sound_speed_km_per_s": 2.37, "mean_sound_speed_km_per_s": 2.63, "debye_temperature_K": 247, "minimum_lattice_thermal_conductivity_W_per_m_K": 0.49}, "measured": ["Measured: density 3.47 g/cm³ (single crystal, 273 K)."], "ground_state": {"method": "r²SCAN", "program": "dft", "energy_above_hull_meV_per_atom": 0, "magnetic_order": "none"}, "notes_on_the_results": {"notes": ["The remaining notes are on the crystal's structure and ground state.", "In r²SCAN, a gap as narrow as this crystal's is often half the real one, or less."]}, "run_times": {"this_property": ["r²SCAN relaxation in a fixed cell for the elastic constants, 6 runs (12 atoms, 576 k-points): from 88 s (3 steps) to 2.2 min (4 steps) on 16 vCPUs (AMD EPYC), summing to 12 min."]}}